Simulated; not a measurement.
{"property": "capture of carriers at a defect's level", "host": "wurtzite ZnO", "formula": "ZnO", "space_group": "P6_3mc", "defect": "Cu on a site of Zn next to a vacancy of O", "symbol": "Cu_Zn–v_O", "level": "(+1/0)", "series": ["Capture at the levels of Cu_Zn–v_O in wurtzite ZnO", "Capture at the (+1/0) level of Cu_Zn in wurtzite ZnO, alone and with a neighbouring defect", "Capture at the (+1/0) level of v_O in wurtzite ZnO, alone and with a neighbouring defect"], "method": "Every value is calculated by DFT, and not measured, in our plane-wave PAW DFT code. Each is under its method's name: the screened hybrid HSE06; DD-r²SCAN, which is r²SCAN with a share of 1/ε∞ = 0.229 of unscreened exact exchange; the middle-range hybrid HISS; or plain r²SCAN, whose gap is too narrow. The cell has 140 sites, on r²SCAN's lattice, with one mean-value k-point and smooth cutoffs centred on 510 eV (HSE06 and HISS) and 540 eV (DD-r²SCAN and r²SCAN). Each charge's start came from a search of many sites, shapes and spins in r²SCAN and HSE06, on an earlier build. HSE06 relaxed those starts. To find two states that a downhill path joins, one charge's structure is then given the other charge and relaxed. Each method relaxed both states at those spins, and followed each along the line through the minima, with closed shells kept unpolarised. Lower electronic states were searched for at both minima's structures, and not at the other points. The points take a looser SCF tolerance than the default, which moved a test's energy by under 0.2 meV. Where the carrier leaves its orbital on the defect, the difference of the two curves is extended as a straight line. Levels have Kumagai and Oba's correction (Phys. Rev. B 89, 195205), and count from that method's own band edges. The ions beyond the cell are added, as a second vibration that a point charge displaces, to the relaxation energies, Huang–Rhys factors, light, barriers and cross-sections. Cross-sections follow Alkauskas, Yan and Van de Walle (Phys. Rev. B 90, 075202), on each method's anharmonic curves. All take HSE06's electron–phonon coupling with the bands within 26 meV of the edge, uncorrected for the cell's charge, and a point charge's Sommerfeld factor at HSE06's harmonic mean mass. That analysis is by our own code. There is no spin–orbit coupling, dispersion term, vibrational entropy or narrowing of the gap by vibrations.", "lab_check": {"result": "This kind missed most of the marks that were set before it was compared with measurements. Only its levels passed. The figures are HSE06's, mostly for Si, Ge and GaN, and no gate oxide or silicon nitride was checked.", "levels": "Passed in HSE06 and DD-r²SCAN, and missed in the other two. 55 of 57 were found, and missed by 0.13 eV on average (10% of the gap), and by up to 0.67. DD-r²SCAN's missed by 0.13, HISS's by 0.18 and r²SCAN's by 0.28. Differences within a host missed by 0.14 eV, which is 90% of their mean size, though those over 0.2 eV had the right sign in 93% of pairs. The only three in oxides (Ga₂O₃ and ZnO) were all about 0.4 eV too shallow (34 to 71% of their depth). HSE06's gaps of GaN and AlN are 8% too narrow, and the other hybrids' 5 to 16% too wide. Oxides' gaps may be further off.", "relaxation_energies": "Missed. 20 were too large by 0.17 eV on average (53% of the measured mean), as an offset and not a factor, and the other hybrids' were larger still. In GaN about 0.07 eV of that comes from how the measured ones are defined. Changes within a host were good to 28%, and those over 0.1 eV had the right sign in 96% of pairs. Ten phonon energies were 37% too low, largely as they leave out the ions beyond the cell.", "light": "Missed. All 16 energies were too low, by 0.45 eV on average (17%; DD-r²SCAN's missed by 12% and HISS's by 11%) and by up to 1.3 in ZnO, though changes over 0.2 eV within a host all had the right sign. Ten widths in GaN were within 11% on average, but their order was unreliable.", "cross_sections": "Missed badly. 30 of 44 got a value. The 16 that release under three times their relaxation energy were off by a median factor of 10, and by up to 10⁵. The other 14 were off by a median factor of about 6,000, and by up to 10¹⁰ or more, nearly all too low, as were all 7 at attractive centres.", "barriers": "Missed. The cross-sections' own had a value for only 11, which missed by 0.02 eV on average, or as much as their size. Of the 16 classical barriers on the curves, 8 were under 0.1 eV, and the rest were 0.12 to 2.3 eV. So a high barrier or a small cross-section here doesn't show that the real capture is slow."}, "known_error": "A random sample, of 69 levels of 25 defects, was repeated in HSE06 in a cell about twice as large, at one k-point. In gaps over 2 eV the levels moved by 0.3% of the gap on average, the relaxation energies by 1.5% of their mean and the barriers by 5% of theirs. In narrower gaps those were 1.3%, 7% and 27%, the last mostly in a few cases. Cross-sections typically moved under twofold, but at worst by over 10⁵ (in Ge). By the later, fuller set of those repeats, about one in nine distances between the minima, and one in seven Huang–Rhys factors, moved by 10% or more. Searching 26 crossings in all coordinates changed their barriers by about 20% of their mean, and lowered 5 by over 0.1 eV. In a small cell, VASP's HSE06 repeated 172 sums of the two relaxation energies to 0.3% of their mean in the wider gaps, and to 0.5% in the narrower. In one more it ended in another electronic state, and was 55% higher. A barrier that rests on an extended curve is rough. Searching 61 defects again, with three times the random moves, found a lower state at 7 of their 183 stable charges (4%).", "definitions": "Q is the mass-weighted distance along the straight line from the higher charge's minimum (x = 0) to the lower's (x = 1). A charge's relaxation energy is its energy at the other's structure above its own minimum. Its phonon energy is from the cell's curvature along Q about that minimum, and its Huang–Rhys factor counts the phonons in its relaxation. A barrier on the curves is the least classical energy at which the two states meet, with the carrier at its band's edge. Tunnelling or a crossing off the line can make a real activation energy far lower, and a repulsive centre's field adds to it. Marcus's is (released − λ)²/4λ, for the mean relaxation energy λ, where the two are within twofold. A capture is inverted if it releases more than the final charge's relaxation energy. Light's energies are vertical ones, between the level and that band's edge. They're given where they lie in the gap and both charges keep the carrier on the defect, and don't show that it glows. A width is at half height, for a Gaussian. It takes one vibration along the line for all those in the cell, and so is narrower than they would give wherever soft and stiff ones both take part. A cross-section is for direct capture by many phonons alone, into one final structure, and is the coefficient over √(3kT/m), with the density-of-states mass. It leaves out capture through excited or hydrogen-like states, other vibrations, Auger capture and light, so a real one can be far larger. The carrier is taken to be in its band, though many oxides trap holes by themselves. A host's atom between the sites, with an empty site beside it, has sometimes just swung aside by about 1 Å, with its bonds whole. A small v is a vacancy.", "notes_with_values_in_HSE06_unless_they_name_another_method": ["Some of these results are doubtful; see the notes after them."], "band_gap_eV": {"HSE06": 2.54, "DD-r²SCAN": 3.35, "HISS": 3.46, "r²SCAN": 1.26}, "level_above_valence_band_eV": {"HSE06": 2.09, "DD-r²SCAN": 2.54, "HISS": 2.95, "r²SCAN": 1.08}, "distance_between_the_minima_u½Å": {"HSE06": 10.72, "DD-r²SCAN": 11.09, "HISS": 10.69, "r²SCAN": 11.12}, "longest_move_of_an_atom_Å": {"HSE06": 0.73, "DD-r²SCAN": 0.75, "HISS": 0.75, "r²SCAN": 0.82}, "part_of_each_relaxation_energy_from_ions_beyond_the_cell_eV": 0.21, "states": [{"charge": 1, "net_spin_μB": 0, "structure_in_HSE06": "One Cu lies 0.43 Å from a 4-fold site of Zn, with 3 O at 1.92 to 2.12 Å. A 4-fold site of O is empty, 2.36 Å from the Cu.", "relaxation_energy_eV": {"HSE06": 2.26, "DD-r²SCAN": 2.53, "HISS": 2.95, "r²SCAN": 1.23}, "phonon_energy_meV": {"HSE06": 13, "DD-r²SCAN": 13, "HISS": 15, "r²SCAN": 11}, "Huang_Rhys_factor": {"HSE06": 160.0, "DD-r²SCAN": 180.0, "HISS": 190.0, "r²SCAN": 98.0}}, {"charge": 0, "net_spin_μB": 1, "structure_in_HSE06": "One Cu lies on a 4-fold site of Zn, with 3 O at 1.91 to 1.94 Å. A 4-fold site of O is empty, 1.99 Å from the Cu.", "relaxation_is_a_rough_one_from_an_extended_curve_in": "HSE06, DD-r²SCAN, HISS and r²SCAN", "relaxation_energy_eV": {"HSE06": 1.44, "DD-r²SCAN": 1.39, "r²SCAN": 1.25}, "phonon_energy_meV": {"HSE06": 20, "DD-r²SCAN": 20, "HISS": 20, "r²SCAN": 16}, "Huang_Rhys_factor": {"HSE06": 65.0, "DD-r²SCAN": 62.0, "HISS": 150.0, "r²SCAN": 70.0}}], "electron_capture": {"reaction": "Cu_Zn–v_O(+1) + e⁻ → Cu_Zn–v_O(0)", "centre": "attractive", "energy_released_eV": {"HSE06": 0.46, "DD-r²SCAN": 0.81, "HISS": 0.52, "r²SCAN": 0.18}, "barrier_rests_on_an_extended_curve_in": "HSE06, DD-r²SCAN and HISS", "Marcus's_barrier_eV": {"HSE06": 0.26, "DD-r²SCAN": 0.17, "HISS": 0.54, "r²SCAN": 0.23}, "absorbed_light_that_frees_the_carrier_eV": {"DD-r²SCAN": 3.34}, "doubts_on_the_cross_section": "An attractive centre often captures much faster through its hydrogen-like states. A value over 1.7e-13 cm² passes what s-wave scattering allows at 300 K, so it only shows that the capture is very fast.", "direct_multiphonon_cross_section_at_300_K_cm²": {"HSE06": 9.9e-16, "DD-r²SCAN": 2.7e-13}, "in_HSE06": {"coupling_eV_per_u½Å": 0.11, "coupling_taken_at": "Cu_Zn–v_O(0)", "Sommerfeld_factor_at_300_K": 8.9, "coefficient_at_300_K_cm³_per_s": 2.3e-08, "cross_section_cm²": {"150 K": 1.2e-18, "450 K": 9.5e-15}, "its_activation_energy_near_300_K_eV": 0.18}}, "hole_capture": {"reaction": "Cu_Zn–v_O(0) + h⁺ → Cu_Zn–v_O(+1)", "centre": "neutral", "energy_released_eV": {"HSE06": 2.09, "DD-r²SCAN": 2.54, "HISS": 2.95, "r²SCAN": 1.08}, "barrier_on_the_curves_eV": {"HSE06": 0.01, "DD-r²SCAN": 0.0, "HISS": 0.0, "r²SCAN": 0.01}, "Marcus's_barrier_eV": {"HSE06": 0.01, "DD-r²SCAN": 0.04, "HISS": 0.0, "r²SCAN": 0.01}, "no_cross_section": "No usable electron–phonon coupling was obtained."}, "agreement_between_methods": {"the_level_lies": {"in the gap's upper half": "HSE06, DD-r²SCAN, HISS and r²SCAN"}, "the_lower_barrier_on_the_curves_is": {"the hole's": "HSE06, DD-r²SCAN, HISS and r²SCAN"}, "the_electron's_capture_is": {"not inverted": "HSE06, DD-r²SCAN, HISS and r²SCAN"}, "the_hole's_capture_is": {"not inverted": "HSE06, HISS and r²SCAN", "inverted": "DD-r²SCAN"}}, "atoms_in_HSE06": {"orbital_that_takes_the_carrier": "By Löwdin's projections at x = 0.43 and one k-point, which can make like atoms differ, it has 16% on Zn2 (mostly s), 16% on Zn1 (mostly s), 13% on Zn3 (mostly s) and 12% on Cu1 (mostly d), and 9% on the half of the atoms that is furthest from the defect.", "bonds_and_near_distances_that_change_most_Å_from_+1_to_0": ["Zn1–Zn3 3.946 → 2.791", "Zn2–Zn3 3.942 → 2.789", "Zn2–Zn1 3.941 → 2.836", "O3–Cu1 2.118 → 1.913", "Zn1–O7 1.883 → 2.004", "Zn2–O8 1.883 → 2.004", "O5–Zn1 1.892 → 2.013", "Zn2–O4 1.892 → 2.013", "Zn3–O6 1.889 → 2.008"], "shortest_distances_between_a_vacancy's_neighbours_Å": ["Zn–Zn 3.94 → 2.79 (3.21 in the perfect crystal)", "Zn–Zn 3.95 → 2.79 (3.21 in the perfect crystal)", "Zn–Zn 3.94 → 2.84 (3.24 in the perfect crystal)", "Zn–Cu 3.77 → 3.01 (3.21 in the perfect crystal)", "Zn–Cu 3.92 → 3.08 (3.24 in the perfect crystal)", "Zn–Cu 3.93 → 3.07 (3.24 in the perfect crystal)"], "columns": "atom | place at x = 0, in Å from the defect's middle | move to x = 1, in Å | moments at x = 0 and 1, in μB | Bader charges likewise", "nearest_atoms": ["Cu1 | -0.99 0.57 0.28 | 0.34 -0.20 0.03 | 0.00 0.77 | 0.63 1.05", "O1 | -0.57 2.35 -0.31 | -0.02 -0.12 0.06 | 0.00 0.05 | -1.28 -1.29", "O2 | -2.31 -0.69 -0.31 | 0.08 0.08 0.06 | 0.00 0.05 | -1.28 -1.29", "O3 | -0.62 0.36 2.35 | -0.02 0.01 -0.14 | 0.00 0.10 | -1.29 -1.26", "Zn1 | 2.93 0.58 0.49 | -0.50 -0.35 -0.23 | 0.00 0.00 | 1.25 0.95", "Zn2 | 0.96 -2.83 0.48 | 0.04 0.62 -0.23 | 0.00 0.00 | 1.25 0.94", "Zn3 | 0.96 -0.56 -2.74 | 0.06 -0.03 0.72 | 0.00 0.00 | 1.26 0.92", "O4 | 0.99 -2.45 2.33 | -0.01 0.04 -0.08 | 0.00 0.00 | -1.29 -1.30", "O5 | 2.61 0.36 2.34 | -0.03 -0.01 -0.08 | 0.00 0.00 | -1.29 -1.30", "O6 | -0.67 0.39 -2.93 | 0.09 -0.06 0.12 | 0.00 0.00 | -1.30 -1.31", "O7 | 2.62 2.27 -0.30 | -0.03 -0.10 0.02 | 0.00 0.00 | -1.29 -1.30", "O8 | -0.65 -3.41 -0.30 | 0.07 0.08 0.03 | 0.00 0.00 | -1.29 -1.30"]}, "curves_in_HSE06": {"columns": "x | Q in u½Å | the cell's energy in eV above its own minimum, of Cu_Zn–v_O(+1) | of Cu_Zn–v_O(0). Brackets mark a point that the curve leaves out, as one charge's electrons are changing their state there or before it, and a dash one that wasn't obtained.", "points": ["-0.94 | -10.08 | 2.659 | (3.500)", "-0.72 | -7.71 | 1.433 | (2.298)", "-0.49 | -5.24 | 0.621 | (1.501)", "-0.25 | -2.66 | 0.152 | (1.025)", "0.00 | 0.00 | 0.000 | (0.802)", "0.14 | 1.53 | 0.047 | (0.720)", "0.29 | 3.06 | 0.184 | (0.614)", "0.43 | 4.60 | 0.406 | 0.493", "0.57 | 6.13 | 0.711 | 0.387", "0.71 | 7.66 | 1.095 | 0.274", "0.86 | 9.19 | 1.538 | 0.097", "1.00 | 10.72 | 2.047 | 0.000", "1.18 | 12.68 | 2.855 | 0.218", "1.29 | 13.88 | 3.508 | 0.635", "1.42 | 15.20 | (4.440) | 1.451", "1.53 | 16.40 | – | 2.670"]}, "host_crystal": {"primitive_cell_Å": ["3.2354 0.0000 0.0000", "-1.6177 2.8020 0.0000", "0.0000 0.0000 5.2115"], "supercell_matrix": [[2, 4, -1], [1, -3, -1], [-4, -3, -1]], "nearest_image_Å": 12.4, "means_over_directions_in_r²SCAN": {"optical_permittivity": 4.36, "static_permittivity": 9.08, "mean_longitudinal_optical_phonon_meV": 70}, "masses_of_one_band_and_valley_in_HSE06": {"electron": {"density_of_states": 0.25, "harmonic_mean": 0.25}, "hole": {"density_of_states": 1.7, "harmonic_mean": 0.7}}}, "notes_on_the_results": {"notes_with_values_in_HSE06_unless_they_name_another_method": ["At the other charge's structure Cu_Zn–v_O(+1) has a lower electronic state than the one whose values are given: by 0.78 eV in HSE06 (net spin 2 μB), 1.04 eV in DD-r²SCAN (net spin 2 μB) and 1.08 eV in HISS (net spin 2 μB).", "Cu_Zn–v_O(0) is never the lowest charge (a negative U), by at least 0.13 eV: +1 and -1 are equal at 1.96 eV from the valence band's edge.", "In HSE06, DD-r²SCAN, HISS and r²SCAN an atom moves by over 0.6 Å, so one straight vibration describes the change only roughly.", "In HISS the curves leave out one or more points at or between the minima, from where the energy or slope breaks from their trend, so barriers beyond that are less sure.", "In r²SCAN an atom ended over 0.25 Å from its start, so the values are for another structure than HSE06's."]}, "run_times": ["HSE06 relaxation and search for lower electronic states in our DFT code, 3 runs (139 atoms): 27 to 99 s each on one H100.", "HSE06 in our DFT code: both charges' relaxations, the points of both curves, and the searches for lower electronic states (139 atoms): 245 s on one H100.", "HSE06 relaxation of the perfect supercell, and band edges in the primitive cell, in our DFT code (140 atoms): 13 s on one H200.", "HSE06 electron–phonon couplings with the band edges in our DFT code (139 atoms): 92 s on one H100.", "DD-r²SCAN in our DFT code: both charges' relaxations, the points of both curves, and the searches for lower electronic states (139 atoms): 315 s on one H100.", "DD-r²SCAN relaxation of the perfect supercell, and band edges in the primitive cell, in our DFT code (140 atoms): 17 s on one H200.", "HISS in our DFT code: both charges' relaxations, the points of both curves, and the searches for lower electronic states (139 atoms): 300 s on one H100.", "HISS relaxation of the perfect supercell, and band edges in the primitive cell, in our DFT code (140 atoms): 26 s on one H200.", "r²SCAN in our DFT code: both charges' relaxations, the points of both curves, and the searches for lower electronic states (139 atoms): 1,266 s on 32 vCPUs (AMD EPYC 9755).", "r²SCAN relaxation of the perfect supercell, and band edges in the primitive cell, in our DFT code (140 atoms): 12 s on 32 vCPUs (AMD EPYC)."]}